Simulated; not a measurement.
{"formula": "IrInGa", "space_group": "Pnma", "property": "relaxed structure and formation energy", "method": {"name": "r²SCAN", "program": "our DFT code", "known_error": "On alloys and other crystals with few anions or none in our tests, it missed measured formation enthalpies by 0.05 eV per atom and volumes by 1.5% on average. Its competing phases and elements may have used any of our builds. Put on one zero, their energies agreed within 0.13 meV per atom in nine of ten, but about one magnetic run in fifty ended in another state."}, "notes": ["A learned potential took the relaxation's first steps, and DFT finished it. No distortion of lower symmetry was looked for, except any that an order of spins or orbitals brings, so the crystal may be unstable against one.", "The values with spin–orbit coupling rest on a further run, with no atom moved. All the others leave it out. In our tests on six compounds, our DFT code and VASP differed by 0.01 eV per atom on average in the coupling's effect on the formation energy.", "The hull is built from a list of measured and predicted phases of these elements, in the same method. Most of those were relaxed by a learned potential and then loosely by DFT, which in a few left the potential's cell as it was.", "In our tests the cohesive energies of 22 transition metals missed by 0.4 eV per atom on average, and a compound carries its elements' errors in proportion.", "The states at the Fermi level are averaged over about 0.1 eV.", "The formation energy is relative to fcc Ir, tetragonal In and α-Ga.", "Our list of phases has no other structure of this formula, so none was compared."], "structure": {"cell": {"a": 6.352, "b": 3.9, "c": 8.29}, "sites": [["Ir", "4c", 0.2349, 0.25, 0.1502], ["In", "4c", 0.45, 0.25, 0.846], ["Ga", "4c", 0.3619, 0.25, 0.4541]], "relaxed_in": "r²SCAN", "before_relaxation": {"source": "a calculated one from the Alexandria database", "space_group": "Pnma", "cell": {"a": 6.474, "b": 3.92, "c": 8.339}, "sites": [["Ir", "4c", 0.2355, 0.25, 0.1479], ["In", "4c", 0.4515, 0.25, 0.8445], ["Ga", "4c", 0.362, 0.25, 0.4519]]}}, "values": {"formation_energy_eV_per_atom": -0.402, "energy_above_hull_meV_per_atom": 3, "cohesive_energy_eV_per_atom": 4.52, "band_gap_eV": 0.0, "states_at_fermi_level_per_eV_per_atom": 0.28, "unenhanced_sommerfeld_coefficient_mJ_per_K2_per_mol_of_atoms": 0.66, "density_g_per_cm3": 12.19, "volume_Å3_per_atom": 17.11, "magnetic_order": "none", "formation_energy_with_spin_orbit_eV_per_atom": -0.384, "band_gap_with_spin_orbit_eV": 0.0, "states_at_fermi_level_with_spin_orbit_per_eV_per_atom": 0.28, "dimensions_of_bonding": 3, "is_polar": false, "nearest_neighbours_Å": {"Ir–Ga": 2.52, "Ir–In": 2.79}, "neighbours": {"Ir": "4 Ga (1 at 2.52, 2 at 2.61 and 1 at 2.65 Å) and 5 In (2 at 2.79, 2 at 2.80 and 1 at 2.87 Å)", "In": "5 Ir (2 at 2.79, 2 at 2.80 and 1 at 2.87 Å), 6 Ga at 2.92 to 3.38 Å and 2 In at 3.27 Å", "Ga": "4 Ir (1 at 2.52, 2 at 2.61 and 1 at 2.65 Å), 2 Ga at 2.73 Å and 6 In at 2.92 to 3.38 Å [distorted cuboctahedron]"}, "shortest_distances_of_other_pairs_Å": {"Ir–Ir": 3.58}, "lowest_mixture_of_other_formulas": [{"formula": "Ir3Ga5", "space_group": "P-4n2", "share_of_atoms": 0.485, "formation_energy_eV_per_atom": -0.517, "structure_is_from": "the Materials Project"}, {"formula": "IrIn3", "space_group": "Pnma", "share_of_atoms": 0.364, "formation_energy_eV_per_atom": -0.269, "structure_is_from": "the Materials Project"}, {"formula": "Ir2In2Ga", "space_group": "Immm", "share_of_atoms": 0.151, "formation_energy_eV_per_atom": -0.368, "structure_is_from": "Alexandria"}], "energy_above_that_mixture_meV_per_atom": 3}, "notes_on_the_results": {"notes": ["The relaxed crystal is itself among the listed phases, one from Alexandria.", "No lower state came from starting with parallel spins."]}, "run_times": {"relaxation_and_ground_state": ["The learned potential PET-MAD, first guess at the structure, which DFT may not use (12 atoms): 16 s on 4 vCPUs (Intel Xeon).", "Our DFT code, r²SCAN single point, 5 runs (12 atoms): from 11 s (144 k-points, light settings) to 28 s (432 k-points) on 4 vCPUs (AMD EPYC), summing to 99 s.", "Our DFT code, r²SCAN relaxation, 2 runs (12 atoms): 14 s (432 k-points, 3 steps) and 16 s (200 k-points, 7 steps) on 16 vCPUs (AMD EPYC).", "Our DFT code, r²SCAN single point with band energies (12 atoms, 216 k-points, bands at 204 k-points): 14 s on 16 vCPUs (AMD EPYC).", "Our DFT code, r²SCAN single point with density of states (12 atoms, 108 k-points, 864-point k-mesh for the density of states): 13 s on 16 vCPUs (AMD EPYC).", "Our DFT code, r²SCAN+SOC single point with density of states (12 atoms, 108 k-points, 864-point k-mesh for the density of states): 36 s on 16 vCPUs (AMD EPYC).", "Together these used 32 vCPU-minutes."]}}